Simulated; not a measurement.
{"formula": "LuAl3", "space_group": "Pm-3m", "property": "surface energy and work function", "of": {"face": "(1 0 0)", "terminations": ["LuAl, with 2 Al at 2.08 Å beneath it as cut", "2 Al, with LuAl at 2.08 Å beneath it as cut"]}, "method": {"name": "r²SCAN on a slab", "program": "dft", "known_error": "In our r²SCAN tests, work functions were 0.2 eV too low on average and up to 0.7 (37 faces of 16 crystals), and five elements' mean surface energies within 21% of measurement; compounds' are untested."}, "notes": ["The surface stress is rough: in our test on one face of a metal, it went from 0.8 to 1.9 N/m with the mesh and the thickness.", "The cut breaks 23.1 Al–Al (2.94 Å) and 23.1 Lu–Al (2.94 Å) bonds per nm², for the two new faces together.", "The slab's two sides differ, so its energy and stress are their means, and any pair of numbers is in the order of the terminations.", "The slab is bare and stoichiometric. A learned potential (PET-OMat) chose its cut and starting positions, from which r²SCAN relaxed it, with its middle held. A reconstruction may have been missed, and no other thickness was tried."], "caution": "The crystal's structure or ground state is in some doubt; see the notes after the results.", "structure": {"cell": {"a": 4.159}, "sites": [["Lu", "1a", 0, 0, 0], ["Al", "3c", 0, 0.5, 0.5]], "relaxed_in": "r²SCAN", "starting_structure": "a calculated one from the Materials Project", "slab": {"atoms": 16, "thickness_A": 16.6, "surface_cell": {"a": 4.16, "b": 4.16, "gamma": 90.0}}}, "values": {"mean_surface_energy_J_per_m2": 1.41, "work_function_eV": [3.45, 4.39], "mean_tensile_surface_stress_averaged_over_directions_N_per_m": 1.8, "outer_atoms_move_out_from_slab_middle_A": [{"Lu": 0.1, "Al": -0.14}, {"Al": 0.04}]}, "ground_state": {"method": "r²SCAN", "program": "dft", "energy_above_hull_meV_per_atom": 0, "magnetic_order": "none"}, "notes_on_the_results": {"notes": ["The remaining notes are on the crystal's structure and ground state.", "Learned potentials relaxed some other structures of this formula and put them higher, and DFT didn't calculate them, so one may still be lower."]}, "run_times": {"this_property": ["The learned potential PET-OMat, first guess at the structure, which DFT may not use (4 atoms): 8 s on 4 vCPUs (AMD EPYC).", "The learned potential PET-OMat, screening and relaxations of candidate slabs, 3 runs (at most 112 atoms): from 19 s (1 face) to 1.8 min (8 faces) on 16 vCPUs, summing to 2.6 min.", "r²SCAN relaxation in a fixed cell, 4 runs (cell with vacuum): from 12 s (16 atoms, 81 k-points, 4 steps) to 43 s (40 atoms, 35 k-points, 5 steps) on 16 vCPUs (AMD EPYC), summing to 93 s.", "r²SCAN single point, 3 runs (cell with vacuum): from 13 s (24 atoms, 100 k-points) to 39 s (40 atoms, 70 k-points) on 16 vCPUs (AMD EPYC), summing to 72 s.", "r²SCAN single point, 5 runs: from 9 s (4 atoms, 2,704 k-points) to 36 s (8 atoms, 1,610 k-points) on 4 vCPUs (AMD EPYC), summing to 1.9 min.", "Together these used 94 vCPU-minutes.", "These runs were for 4 cuts of its faces together."]}}